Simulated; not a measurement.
{"formula": "Na3As", "space_group": "P6_3/mmc", "property": "phonon spectrum", "method": {"name": "harmonic phonons by finite displacements in r²SCAN", "program": "Our DFT code for the forces and phonopy 4.13 for the interpolation, with our own scripts for the force constants and sums", "known_error": "In our tests of r²SCAN, 11 of 136 crystals with a measured structure had an imaginary mode, and in 7 crystals whose lowest mode was at 20i to 73i cm⁻¹, VASP's lay within 9 cm⁻¹ of it."}, "notes": ["The LO–TO splitting is from Born charges and ε∞ found by perturbation theory in our DFT code with r²SCAN.", "The optical frequencies at Γ are without the shift of the longitudinal modes.", "The zone's boundary is listed only where a wave doubles the cell.", "A negative frequency is an imaginary one."], "caution": "Some of these results are doubtful; see the notes after them.", "values": {"has_imaginary_modes": true, "most_imaginary_frequency_cm-1": -24, "most_imaginary_at": "K", "highest_frequency_cm-1": 236, "optical_frequencies_at_gamma_cm-1": [63, 63, 91, 91, 98, 102, 120, 120, 125, 145, 145, 149, 149, 162, 162, 205, 211, 211, 213, 213, 217], "highest_longitudinal_frequency_at_gamma_cm-1": 224, "frequencies_at_zone_boundary_cm-1": {"A": [39, 39, 39, 39, 80, 80, 108, 108, 108, 108, 121, 121, 147, 147, 147, 147, 159, 159, 212, 212, 212, 212, 223, 223], "M": [39, 42, 59, 77, 77, 78, 93, 96, 107, 121, 131, 131, 149, 150, 156, 158, 164, 170, 177, 204, 210, 216, 216, 236], "L": [53, 53, 65, 65, 90, 90, 93, 93, 106, 106, 125, 125, 150, 150, 152, 152, 167, 167, 191, 191, 213, 213, 232, 232]}, "dispersion_cm-1": {"(ζ, 0, 0)": {"ζ = 0": [0, 0, 0, 63, 63, 91, 91, 98, 102, 120, 125, 145, 145, 149, 149, 153, 162, 162, 205, 211, 213, 213, 217, 224], "ζ = 1/8*": [23, 25, 45, 66, 71, 76, 89, 97, 102, 116, 133, 136, 146, 147, 148, 159, 162, 164, 202, 207, 211, 214, 222, 224], "ζ = 1/4*": [36, 46, 52, 68, 84, 85, 86, 99, 100, 108, 121, 134, 148, 151, 155, 158, 161, 168, 189, 206, 211, 215, 222, 230], "ζ = 3/8*": [29, 54, 58, 71, 76, 80, 95, 100, 109, 113, 121, 132, 149, 153, 155, 158, 163, 174, 176, 205, 211, 216, 218, 234], "ζ = 1/2": [39, 42, 59, 77, 77, 78, 93, 96, 107, 121, 131, 131, 149, 150, 156, 158, 164, 170, 177, 204, 210, 216, 216, 236]}, "(ζ, ζ, 0)": {"ζ = 0": [0, 0, 0, 63, 63, 91, 91, 98, 102, 120, 125, 145, 145, 149, 149, 153, 162, 162, 205, 211, 213, 213, 217, 224], "ζ = 1/6*": [45, 48, 57, 61, 80, 87, 96, 97, 105, 113, 115, 133, 140, 142, 162, 165, 167, 167, 189, 194, 214, 220, 221, 229], "ζ = 1/4*": [21, 55, 59, 77, 86, 95, 96, 97, 115, 116, 118, 127, 133, 136, 163, 166, 168, 178, 180, 187, 214, 216, 225, 232], "ζ = 1/3": [-24, 64, 64, 73, 88, 91, 91, 118, 118, 120, 124, 124, 126, 126, 164, 164, 164, 181, 181, 187, 211, 211, 230, 230], "ζ = 1/2": [39, 42, 59, 77, 77, 78, 93, 96, 107, 121, 131, 131, 149, 150, 156, 158, 164, 170, 177, 204, 210, 216, 216, 236]}, "(0, 0, ζ)": {"ζ = 0": [0, 0, 0, 63, 63, 91, 91, 98, 109, 120, 120, 125, 145, 145, 149, 149, 162, 198, 205, 211, 211, 213, 213, 217], "ζ = 1/8*": [10, 10, 23, 61, 61, 93, 93, 98, 109, 119, 119, 126, 146, 146, 149, 149, 159, 191, 210, 211, 211, 213, 213, 219], "ζ = 1/4*": [20, 20, 45, 55, 55, 95, 98, 98, 111, 117, 117, 129, 146, 146, 148, 148, 153, 180, 211, 211, 213, 213, 217, 221], "ζ = 3/8*": [30, 30, 47, 47, 65, 90, 103, 103, 113, 113, 115, 127, 147, 147, 148, 148, 152, 170, 212, 212, 212, 212, 221, 223], "ζ = 1/2": [39, 39, 39, 39, 80, 80, 108, 108, 108, 108, 121, 121, 147, 147, 147, 147, 159, 159, 212, 212, 212, 212, 223, 223]}}, "density_of_states": {"bin_width_cm-1": 20, "percent_of_modes": [0, 2, 7, 9, 13, 11, 10, 12, 10, 6, 10, 8], "percent_imaginary": 0.1}, "mean_frequency_cm-1": null, "zero_point_energy_meV_per_atom": null, "vibrational_entropy_J_per_K_mol_atoms": null, "isochoric_heat_capacity_J_per_K_mol_atoms": null}, "structure": {"cell": {"a": 5.04, "c": 8.976}, "sites": [["Na", "2b", 0, 0, 0.25], ["Na", "4f", "1/3", "2/3", 0.5808], ["As", "2c", "1/3", "2/3", 0.25]], "relaxed_in": "r²SCAN", "starting_structure": "a calculated one from the Materials Project"}, "ground_state": {"method": "r²SCAN", "program": "our DFT code", "energy_above_hull_meV_per_atom": 0, "magnetic_order": "none"}, "notes_on_the_results": {"notes": ["The force constants are from frozen waves at 4 distinct wavevectors, on a superlattice that is at least 10 Å across. One more wave was calculated, where the interpolation was imaginary.", "There are imaginary modes at 1 of the 5 wavevectors that were calculated. The lowest calculated mode is 24i cm⁻¹ at K. It has 100% of its kinetic energy on Na. Na moves furthest. So the crystal would probably distort at 0 K, unless zero-point motion prevents it. Heat can make such a structure stable, which harmonic phonons can't show.", "The sums over the modes don't count as values, since they need every mode to be real. With every imaginary mode, which is 0.1% of all, taken as a real one of the same size, the sums over the zone give a mean frequency of 136 cm⁻¹, a zero-point energy of 25.2 meV per atom, and at 298 K an entropy of 38.7 and a heat capacity of 23.9 J/(K·mol of atoms).", "The dispersion's lines are in the reciprocal axes of the conventional cell, and run from Γ up to the wave that doubles the primitive cell. A point with * is interpolated, which is least sure for the lowest branches, and can make a real mode imaginary. At ζ = 0 the longitudinal modes have their shift for that direction. A mode with * that lies below the lowest calculated one may be the interpolation's own error. Here the interpolation may well make the lowest modes too soft.", "The remaining notes are on the crystal's structure and ground state.", "At its size, the gap in r²SCAN is typically 20 to 40% too narrow, by our tests, and can be under half the real one."]}, "run_times": {"this_property": ["Our DFT code, r²SCAN single point, 2 runs (8 atoms): 11 s (375 k-points) and 18 s (384 k-points) on 4 vCPUs (AMD EPYC).", "Our DFT code, r²SCAN single point, 20 runs: from 14 s (8 atoms, 384 k-points) to 40 s (24 atoms, 5×5×5 k-mesh) on 16 vCPUs (AMD EPYC), summing to 8.5 min.", "Our DFT code, r²SCAN DFPT permittivity and Born charges with their ground state (8 atoms, 320 k-points, further k-points of its own for the field's response): 27 s on 16 vCPUs (AMD EPYC).", "phonopy, phonon spectrum and thermal properties from given force constants (8 atoms): 2 s on 4 vCPUs (AMD EPYC).", "phonopy, phonon density of states from given force constants (8 atoms): 2 s on 4 vCPUs (AMD EPYC).", "phonopy, phonon dispersion from given force constants (8 atoms): 2 s on 4 vCPUs (AMD EPYC).", "Together these used 2.4 vCPU-hours."]}}